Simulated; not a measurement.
{"formula": "Re3Fe2", "space_group": "P4_132", "property": "plasma frequency and Fermi velocity", "method": {"name": "r²SCAN", "program": "The DFT code and BoltzTraP2 26.3.1", "known_error": "In our tests on 28 metals, its plasma frequencies missed the measured ones by 13% in the median and were mostly too high, most of all in the magnets Fe and FeSn, at 1.7 and 2.6 times the measured."}, "notes": ["BoltzTraP2 interpolated the bands from 91 irreducible k-points. The sums over the Fermi surface are at 300 K, without spin–orbit coupling. The plasma frequency is Drude's, unscreened. All electrons are taken to have one mean free path λ, which isn't calculated. Correlations that make electrons heavier are left out.", "These are the figures of the magnetic order that is given, and can change much with that order.", "The remaining notes are on the crystal's structure and ground state.", "r²SCAN puts the magnetic metals Cr, Fe and Co too low in energy beside many of their compounds, so one that has been made can seem unstable, most of all where that element is among its competing phases.", "r²SCAN can give a metal moments that are too large, or that the real one lacks, and can choose the wrong order."], "values": {"plasma_frequency_eV": 2.53, "rms_fermi_velocity_1e5_m_per_s": 2.01, "resistivity_times_mean_free_path_1e-16_ohm_m2": 17.0, "spin_polarisation_of_current_percent": 35}, "structure": {"cell": {"a": 6.418}, "sites": [["Re", "12d", 0.125, 0.1989, 0.4489], ["Fe", "8c", 0.0606, 0.0606, 0.0606]], "relaxed_in": "r²SCAN", "starting_structure": "a calculated one from the Materials Project"}, "ground_state": {"method": "r²SCAN", "program": "dft", "energy_above_hull_meV_per_atom": 100, "magnetic_order": "ferromagnetic"}, "notes_on_the_results": {"notes": ["The mean plasma frequency is 2.08 eV for the majority spin and 1.44 eV for the minority spin, which add in squares. In these sums the two spins have 0.37 and 0.43 states per eV and atom, with root-mean-square velocities of 2.44 and 1.56 × 10⁵ m/s. With one relaxation time, the current's spin polarisation is 35%, in favour of the majority spin."]}, "run_times": {"this_property": ["r²SCAN single point with band energies, 7 runs (20 atoms, 432 k-points, spin-polarised): from 31 s (bands at 20 k-points) to 1.8 min (bands at 160 k-points) on 16 vCPUs (AMD EPYC), summing to 8.6 min.", "BoltzTraP2, band interpolation and Boltzmann transport, 3 runs (20 atoms): from 6 s (25 bands, 91 irreducible k-points) to 7 s (25 bands, 44 irreducible k-points) on 4 vCPUs (AMD EPYC), summing to 20 s.", "Together these used 2.3 vCPU-hours."]}}